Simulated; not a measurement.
{"formula": "Na2MnCr2Se6", "space_group": "C2/m", "property": "relaxed structure and formation energy", "method": {"name": "r²SCAN", "program": "dft", "known_error": "On compounds other than oxides and halides in our tests, it missed measured formation enthalpies by 0.06 eV per atom and volumes by 1.6% on average. Its competing phases and elements may have used any of our builds. Put on one zero, their energies agreed within 0.13 meV per atom in nine of ten, but about one magnetic run in fifty ended in another state."}, "notes": ["A learned potential took the relaxation's first steps, and DFT finished it. No distortion of lower symmetry was looked for, except any that an order of spins or orbitals brings, so the crystal may be unstable against one.", "The hull is built from a list of measured and predicted phases of these elements, in the same method. Most of those were relaxed by a learned potential and then loosely by DFT, which in a few left the potential's cell as it was.", "In our tests the cohesive energies of 22 transition metals missed by 0.4 eV per atom on average, and a compound carries its elements' errors in proportion.", "A label such as Se1 counts that element's sites, in the structure's order.", "Our list of phases has no other structure of this formula, so none was compared.", "r²SCAN can choose the wrong magnetic order, or give one to a crystal that really has none."], "caution": "Some of these results are doubtful; see the notes after them.", "structure": {"cell": {"a": 6.389, "b": 11.05, "c": 7.239, "beta": 106.98}, "sites": [["Na", "4g", 0, 0.1656, 0], ["Mn", "2c", 0, 0, 0.5], ["Cr", "4h", 0, 0.3323, 0.5], ["Se", "4i", 0.2633, 0, 0.3011], ["Se", "8j", 0.2307, 0.1645, 0.6985]], "relaxed_in": "r²SCAN", "before_relaxation": {"source": "a calculated one, made by putting other elements into a structure from the Materials Project or the Crystallography Open Database and relaxing it with the learned potential PET-OMat", "space_group": "C2/m", "cell": {"a": 6.395, "b": 11.07, "c": 7.402, "beta": 106.74}, "sites": [["Na", "4g", 0, 0.166, 0], ["Mn", "2c", 0, 0, 0.5], ["Cr", "4h", 0, 0.3326, 0.5], ["Se", "4i", 0.2637, 0, 0.3044], ["Se", "8j", 0.2294, 0.165, 0.6947]]}}, "values": {"formation_energy_eV_per_atom": -0.985, "energy_above_hull_meV_per_atom": 3, "cohesive_energy_eV_per_atom": 3.49, "band_gap_eV": 0.27, "gap_is_direct": false, "least_direct_gap_eV": 0.47, "density_g_per_cm3": 4.61, "volume_Å3_per_atom": 22.22, "magnetic_order": "ferromagnetic", "kind_of_order_is_decided_in_this_method": false, "net_moment_μB_per_formula_unit": 9.0, "dimensions_of_bonding": 3, "is_polar": false, "nearest_neighbours_Å": {"Mn–Se": 2.51, "Cr–Se": 2.54, "Na–Se": 2.96}, "neighbours": {"Na": "6 Se (2 at 2.96, 2 at 2.97 and 2 at 3.01 Å) [NaSe₆ octahedron, angles 76 to 104°]", "Mn": "6 Se at 2.51 Å [MnSe₆ octahedron]", "Cr": "6 Se (4 at 2.54 and 2 at 2.55 Å) [CrSe₆ octahedron, angles 86 to 94°]", "Se1": "1 Mn at 2.51 Å, 2 Cr at 2.55 Å and 2 Na at 2.96 Å", "Se2": "1 Mn at 2.51 Å, 2 Cr at 2.54 Å and 2 Na at 2.97 and 3.01 Å"}, "shortest_distances_of_other_pairs_Å": {"Na–Na": 3.66, "Mn–Cr": 3.67, "Cr–Cr": 3.68}, "lowest_mixture_of_other_formulas": [{"formula": "NaCrSe2", "space_group": "R-3m", "share_of_atoms": 0.727, "formation_energy_eV_per_atom": -1.105, "structure_is_from": "the Materials Project"}, {"formula": "MnSe2", "space_group": "P-3m1", "share_of_atoms": 0.273, "formation_energy_eV_per_atom": -0.675, "structure_is_by_analogy": true}], "energy_above_that_mixture_meV_per_atom": 3}, "notes_on_the_results": {"notes": ["Through its 6 Se, Na shares edges with 3 Na, 2 Mn and 4 Cr, and corners with 2 Mn and 4 Cr. Through its 6 Se, Mn shares edges with 4 Na and 6 Cr, and corners with 4 Na. Through its 6 Se, Cr shares edges with 4 Na, 3 Mn and 3 Cr, and corners with 4 Na.", "The formation energy is relative to bcc Na, antiferromagnetic δ-Mn (lower in r²SCAN than its usual form), antiferromagnetic bcc Cr and trigonal Se.", "The MnSe₂ in the mixture lies 46 meV per atom below a measured form, which is in space group Pa-3 (COD 1010097).", "The magnetic order is undecided, since the lowest states are too close to rank with confidence.", "The gap depends on the order: in r²SCAN and on the same k-points, another state, with opposed spins and no net moment, has a gap that is 0.14 eV wider.", "The band gap is indirect, from Γ to a point near k = (0.28, 0.7, 0.25). Both edges of the gap belong to the majority spin. The least direct gap within one spin lies at a point near k = (0.12, 0, 0.28). Here k is in the reciprocal axes of the conventional cell.", "Calculated moments can open a gap as narrow as this crystal's in one that is really a metal, as r²SCAN's do in TaSe₂, though a real gap may also be wider."]}, "run_times": {"relaxation_and_ground_state": ["The learned potential PET-OMat, first guess at the structure, which DFT may not use (11 atoms): 13 s on 4 vCPUs (AMD EPYC).", "r²SCAN single point, 9 runs (11 atoms, spin-polarised): from 25 s (96 k-points, light settings) to 70 s (84 k-points, light settings) on 4 vCPUs (Intel Xeon), summing to 6.8 min.", "r²SCAN single point, 14 runs (spin-polarised): from 10 s (22 atoms, 48 k-points, light settings) to 39 s (22 atoms, 96 k-points) on 16 vCPUs, summing to 4.4 min.", "r²SCAN relaxation (11 atoms, 84 k-points, spin-polarised, 5 steps): 15 s on 16 vCPUs (Intel Xeon).", "r²SCAN single point with band energies, 3 runs (11 atoms, 192 k-points, spin-polarised): from 28 s (bands at 25 k-points) to 46 s (bands at 161 k-points) on 16 vCPUs (Intel Xeon), summing to 1.8 min.", "Together these used 2.2 vCPU-hours."]}}